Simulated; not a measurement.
{"formula": "Cu2SnGeAs4", "space_group": "I-4", "property": "relaxed structure and formation energy", "method": {"name": "r²SCAN", "program": "dft", "known_error": "On compounds other than oxides and halides in our tests, it missed measured formation enthalpies by 0.06 eV per atom and volumes by 1.6% on average. Its competing phases and elements may have used any of our builds. Put on one zero, their energies agreed within 0.13 meV per atom in nine of ten, but about one magnetic run in fifty ended in another state."}, "notes": ["A learned potential took the relaxation's first steps, and DFT finished it. No distortion of lower symmetry was looked for, except any that an order of spins or orbitals brings, so the crystal may be unstable against one.", "The values with spin–orbit coupling rest on a further run, with no atom moved. All the others leave it out.", "The hull is built from a list of measured and predicted phases of these elements, in the same method. Most of those were relaxed by a learned potential and then loosely by DFT, which in a few left the potential's cell as it was.", "In our tests the cohesive energies of 22 transition metals missed by 0.4 eV per atom on average, and a compound carries its elements' errors in proportion.", "The states at the Fermi level are averaged over about 0.1 eV.", "A label such as Cu1 counts that element's sites, in the structure's order.", "Our list of phases has no other structure of this formula, so none was compared.", "r²SCAN puts grey tin, the reference for Sn, about 0.1 eV per atom too far below white tin, the metal (against the real difference in Mehl et al., arXiv:2010.07168). So a metal's formation energy can be about 0.1 eV too high for each Sn atom, as our fit to measured intermetallics also finds, with a wide scatter. That changes its energy above the hull only where elemental Sn is a competing phase."], "values": {"formation_energy_eV_per_atom": -0.024, "energy_above_hull_meV_per_atom": 40, "cohesive_energy_eV_per_atom": 3.33, "band_gap_eV": 0.0, "states_at_fermi_level_per_eV_per_atom": 0.53, "unenhanced_sommerfeld_coefficient_mJ_per_K2_per_mol_of_atoms": 1.25, "density_g_per_cm3": 5.7, "volume_Å3_per_atom": 22.51, "magnetic_order": "none", "formation_energy_with_spin_orbit_eV_per_atom": -0.024, "band_gap_with_spin_orbit_eV": 0.0, "states_at_fermi_level_with_spin_orbit_per_eV_per_atom": 0.53, "dimensions_of_bonding": 3, "is_polar": false, "nearest_neighbours_Å": {"Cu–As": 2.35, "Ge–As": 2.45, "Sn–As": 2.64}, "neighbours": {"Cu1": "4 As at 2.35 Å [CuAs₄ tetrahedron, angles 102 to 113°]", "Cu2": "4 As at 2.36 Å [CuAs₄ tetrahedron]", "Sn": "4 As at 2.64 Å [SnAs₄ tetrahedron]", "Ge": "4 As at 2.45 Å [GeAs₄ tetrahedron, angles 107 to 115°]", "As": "2 Cu at 2.35 and 2.36 Å, 1 Ge at 2.45 Å and 1 Sn at 2.64 Å"}, "shortest_distances_of_other_pairs_Å": {"Cu–Cu": 3.99, "Cu–Sn": 3.99, "Cu–Ge": 3.99, "Sn–Ge": 3.99}, "lowest_mixture_of_other_formulas": [{"formula": "CuGe2As3", "space_group": "Cc", "share_of_atoms": 0.375, "formation_energy_eV_per_atom": -0.064, "structure_is_from": "Alexandria"}, {"formula": "CuSn2As3", "space_group": "Cc", "share_of_atoms": 0.375, "formation_energy_eV_per_atom": -0.101, "structure_is_from": "Alexandria"}, {"formula": "CuAs10", "space_group": "P-1", "share_of_atoms": 0.138, "formation_energy_eV_per_atom": -0.011, "structure_is_by_analogy": true}, {"formula": "Cu", "share_of_atoms": 0.113}], "energy_above_that_mixture_meV_per_atom": 40}, "structure": {"cell": {"a": 5.664, "c": 11.226}, "sites": [["Cu", "2a", 0, 0, 0], ["Cu", "2c", 0, 0.5, 0.25], ["Sn", "2b", 0, 0, 0.5], ["Ge", "2d", 0, 0.5, 0.75], ["As", "8g", 0.2208, 0.2349, 0.132]], "relaxed_in": "r²SCAN", "before_relaxation": {"source": "a calculated one from the Open Quantum Materials Database", "space_group": "I-4", "cell": {"a": 5.743, "c": 11.318}, "sites": [["Cu", "2a", 0, 0, 0], ["Cu", "2c", 0, 0.5, 0.25], ["Sn", "2b", 0, 0, 0.5], ["Ge", "2d", 0, 0.5, 0.75], ["As", "8g", 0.2204, 0.2351, 0.1316]]}}, "notes_on_the_results": {"notes": ["Through its 4 As, each Cu shares corners with 4 Cu (Cu–As–Cu 116°), 4 Sn and 4 Ge. Through its 4 As, Sn shares corners with 8 Cu and 4 Ge. Through its 4 As, Ge shares corners with 8 Cu and 4 Sn.", "The formation energy is relative to fcc Cu, grey Sn, diamond Ge and black As (not its usual form).", "No lower state came from starting with parallel or opposed spins."]}, "run_times": {"relaxation_and_ground_state": ["The learned potential PET-MAD, first guess at the structure, which DFT may not use (8 atoms): 9 s on 4 vCPUs (AMD EPYC).", "r²SCAN single point, 7 runs (8 atoms): from 11 s (256 k-points, light settings) to 21 s (576 k-points) on 4 vCPUs (AMD EPYC), summing to 1.8 min.", "r²SCAN single point, 4 runs (16 atoms, spin-polarised, light settings): from 14 s (100 k-points) to 27 s (128 k-points) on 16 vCPUs, summing to 90 s.", "r²SCAN relaxation (8 atoms, 200 k-points, 4 steps): 8 s on 16 vCPUs (AMD EPYC).", "r²SCAN single point with band energies (8 atoms, 245 k-points, bands at 168 k-points): 16 s on 16 vCPUs (AMD EPYC).", "r²SCAN single point with density of states (8 atoms, 5×5×5 k-mesh, 10×10×10 k-mesh for the density of states): 11 s on 16 vCPUs (AMD EPYC).", "r²SCAN+SOC single point with density of states (8 atoms, 5×5×5 k-mesh, 10×10×10 k-mesh for the density of states): 27 s on 16 vCPUs (AMD EPYC).", "Together these used 48 vCPU-minutes."]}}